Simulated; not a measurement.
{"material": "amorphous SiO₂/largely crystalline HfO₂ with an oxide layer of Pm, at 10.9×10¹⁴ cations/cm²", "family": "thinner and thicker dipole layers between amorphous silica and largely crystalline hafnia", "design": {"dopant": "Pm", "codopant": null, "share": 50, "cations": 12}, "added_cations_1e14_per_cm2": {"Pm": 10.88}, "method": "Learned potentials made this structure. NEP89 quenched the two films, and PET-MAD relaxed them, and then, with every mass set to 25 u, melted the middle of the stack at 5000 K, held it at 3200 K for 4.5 ps, cooled it to 1400 K in 9 ps and then to 100 K, and relaxed it. r²SCAN in our DFT code at 500 eV (PAW, Γ point, dipole correction) then relaxed it for up to 12 steps, towards 0.12 eV/Å. Atoms tagged 0 stayed where the potentials put them, and those tagged 2 moved as one body. The undoped stacks' and crystalline oxides' values were calculated beforehand in our DFT code, with the same PAW files. A threshold shift is the vacuum step of a blank, which is the same stack with a layer of HfO₂, less this stack's. The learned potential is poor for open 4f shells, so it melted La in place of Pm, and only the DFT relaxation tells the two apart. There Pm is trivalent, with its 4f electrons held in the core, so their levels are left out of the gap. The blank's layer has as many cations as this one. What HSE06 adds to the blank is taken from a blank with eight. No cell was tested for whether bonds still join the silica to the hafnia.", "check_against_measurements": "At this dose the method failed its check. With La, Al and Y, mean shifts from the blank were 0.37 V off, where predicting no shift gives 0.29, though the three came out in the measured order. From the stack with no layer, which wasn't the check's zero, they were 0.20 V off. The measured values were interpolated or scaled from other doses, and the other elements and quantities are unchecked at this one. No measured shift was compared for Pm.", "limits": "There is no silicon channel, gate metal or fixed charge, and the layer was put at the interface by hand. The potentials have no explicit long-range electrostatics. PET-MAD's energies favour large dipoles more than r²SCAN's do, so it probably exaggerates differences between layers. The slab's free faces can set its gap. The melt's height is fixed by an assumed volume for each oxide, which the added thickness mostly repeats.", "note": "This is one small glass. Its step scatters from glass to glass by 0.6 to 1.2 V, depending on the layer, so only the mean of many is a prediction. A state's shares are as our DFT code divides it among the atoms, and another division would give other shares.", "caution": "Some of these results are doubtful; see the notes after them.", "zero_of_the_shifts": "The blank only adds HfO₂ to HfO₂, which should shift nothing, yet its vacuum step lies 0.41 ± 0.05 V from that of the stack with no layer, for an unknown cause. So the zero of these shifts is unsure by about that much, and those from the blank were mostly more negative than the measured ones.", "threshold_shift_of_all_cells_V": {"mean": -0.833, "standard_error": 0.078, "cells": 128, "mean_from_the_stack_with_no_layer": -0.423}, "r2SCAN": {"vacuum_step_hafnia_less_silica_eV": -0.143, "slab_gap_eV": 4.056, "highest_filled_state_shares": {"O": 0.96, "Si": 0.0, "Hf": 0.01, "Pm": 0.03}, "lowest_empty_state_shares": {"O": 0.61, "Si": 0.14, "Hf": 0.03, "Pm": 0.23}, "threshold_shift_V": -0.887, "largest_force_left_eV_per_angstrom": 0.716, "dopants": {"Pm": {"effective_coordination_number": 5.53, "oxygen_bond_angstrom": 2.377, "share_of_its_oxygens_on_Si": 0.54, "share_of_its_oxygens_on_Hf": 0.46}}, "Si_O_Si_bridges": 38, "oxygens_on_one_Si": 20, "O_O_bonds": 0}, "structure_from_the_learned_potentials": {"cell_angstrom": [10.5, 10.5, 31.0], "elements": "O Si O Si O O Si Si O Si O Si O O O O Si O O O O Si Si O O O Si O O O O O Si O O O O Si O O O O Si O O Si Si Si O O O Si O O Si O O O O O O Si Si O O O O O Si Si Si Si O Hf O O Hf O O O Hf Hf O O O Hf O Hf O Hf O O Hf O O O O Hf O O O O O Hf Hf O O Hf Hf O O Hf Hf O Hf O O Hf O O O O O O O O Hf O Hf O Hf O O O O O O Hf O O O Hf Hf Hf Pm Pm Pm Pm Pm O Pm O O O O Pm O Pm O O O O Pm O O O O O O O Pm O Pm Pm", "tags": "001110000111110001010111100110010101011101101011111100110110000000000011112222222112121111212222121111112121222222222121111222211122121211112111111111111111111111111111111111", "positions_angstrom": [[10.264, 2.8, 5.476], [2.263, 7.018, 7.021], [5.775, 5.091, 12.312], [4.254, 5.841, 17.589], [3.766, 5.587, 10.6], [3.798, 2.827, 8.266], [10.419, 5.594, 7.516], [8.931, 3.667, 5.985], [3.517, 6.931, 6.018], [6.234, 0.987, 15.716], [6.801, 3.784, 14.353], [4.023, 2.495, 9.812], [7.15, 3.018, 11.886], [9.54, 7.761, 13.845], [2.628, 7.058, 8.601], [5.298, 7.05, 7.841], [6.586, 6.3, 8.434], [5.144, 6.046, 16.216], [7.691, 7.498, 8.499], [8.909, 6.783, 10.776], [1.378, 5.684, 6.837], [7.73, 9.618, 17.24], [4.632, 8.724, 11.778], [8.936, 2.964, 10.02], [10.235, 0.984, 10.224], [4.754, 1.205, 6.324], [3.985, 2.627, 6.661], [7.325, 0.879, 10.363], [8.61, 9.727, 15.897], [5.816, 10.239, 8.295], [1.142, 0.468, 6.106], [3.62, 8.128, 10.696], [9.658, 3.0, 8.546], [4.711, 1.049, 10.198], [2.437, 2.69, 6.113], [6.013, 0.276, 20.195], [10.167, 6.987, 8.293], [7.164, 4.328, 12.903], [5.21, 3.482, 10.32], [0.33, 1.243, 16.236], [7.506, 3.908, 5.199], [1.364, 9.787, 11.214], [5.994, 0.111, 9.857], [3.308, 9.922, 7.416], [1.895, 0.883, 13.313], [5.055, 7.336, 6.254], [0.314, 10.047, 9.952], [9.101, 7.536, 9.379], [6.342, 5.838, 9.948], [2.8, 2.605, 10.786], [9.535, 9.029, 9.863], [5.239, 5.018, 10.76], [1.452, 8.335, 6.512], [1.031, 9.946, 8.513], [2.756, 6.836, 10.213], [5.922, 9.359, 10.93], [5.306, 8.948, 6.03], [1.469, 6.55, 11.103], [7.083, 2.037, 16.621], [5.923, 6.235, 5.389], [10.247, 4.506, 8.698], [1.723, 9.815, 7.091], [6.281, 4.722, 5.96], [6.855, 5.044, 7.449], [4.933, 3.802, 6.032], [8.547, 2.899, 7.368], [9.44, 5.187, 6.295], [0.447, 2.175, 7.961], [0.943, 2.064, 6.392], [4.836, 10.209, 6.989], [2.123, 9.887, 12.676], [8.253, 1.981, 11.147], [6.744, 0.896, 14.206], [2.111, 1.039, 21.638], [0.554, 6.408, 25.738], [0.549, 8.85, 25.8], [9.304, 2.462, 25.377], [2.3, 6.457, 23.779], [4.05, 6.407, 25.736], [2.301, 1.21, 23.795], [2.3, 7.703, 25.368], [7.139, 1.955, 18.924], [9.182, 8.907, 20.88], [9.3, 9.182, 23.986], [2.256, 0.182, 19.77], [5.803, 2.462, 25.377], [3.9, 5.263, 22.19], [5.595, 1.452, 21.708], [0.491, 3.399, 13.875], [2.256, 6.157, 21.416], [5.798, 6.461, 23.778], [3.803, 9.97, 12.461], [0.553, 5.045, 24.261], [2.301, 3.928, 23.98], [7.552, 8.85, 25.801], [0.551, 3.607, 25.796], [7.791, 5.233, 22.121], [9.301, 7.706, 25.37], [1.058, 7.329, 19.849], [0.313, 9.556, 18.442], [10.327, 7.197, 17.215], [7.456, 0.186, 22.261], [2.648, 4.88, 19.938], [2.428, 8.58, 18.974], [4.051, 10.297, 24.277], [0.56, 5.291, 22.07], [9.304, 6.458, 23.782], [4.238, 0.341, 17.605], [7.552, 10.298, 24.28], [5.803, 3.933, 23.982], [7.552, 1.165, 25.754], [2.302, 2.46, 25.378], [0.551, 10.297, 24.278], [9.305, 3.928, 23.978], [7.554, 5.044, 24.259], [0.554, 1.163, 25.754], [4.049, 8.848, 25.798], [9.341, 0.428, 21.634], [4.052, 1.162, 25.753], [8.101, 0.245, 18.317], [3.693, 2.322, 21.022], [4.593, 1.17, 15.639], [8.793, 1.703, 20.241], [5.802, 9.186, 23.99], [7.555, 3.607, 25.792], [5.802, 1.214, 23.795], [5.8, 7.704, 25.368], [1.722, 8.705, 13.667], [9.703, 8.008, 19.06], [0.676, 10.164, 22.204], [4.051, 5.044, 24.261], [2.3, 9.183, 23.986], [6.585, 7.684, 21.256], [9.302, 1.209, 23.796], [3.442, 7.849, 20.764], [7.549, 6.41, 25.732], [4.153, 10.346, 22.093], [3.147, 3.136, 19.104], [7.938, 3.798, 18.702], [0.468, 2.098, 21.584], [4.051, 3.605, 25.794], [1.031, 0.931, 18.086], [5.131, 9.018, 20.782], [8.454, 7.152, 21.784], [9.695, 3.86, 20.692], [4.119, 5.774, 14.208], [5.035, 1.873, 12.927], [2.248, 2.414, 15.144], [1.026, 5.348, 17.031], [2.471, 9.834, 17.206], [0.768, 2.393, 11.761], [3.069, 6.967, 17.787], [9.425, 4.482, 16.269], [5.264, 7.723, 12.855], [6.464, 2.932, 20.792], [7.808, 7.703, 12.486], [3.396, 4.419, 17.397], [5.759, 5.208, 20.99], [1.911, 5.815, 14.916], [3.786, 3.482, 13.788], [5.41, 5.669, 18.712], [7.862, 8.144, 17.94], [0.364, 6.082, 13.089], [4.458, 9.214, 18.859], [1.087, 2.822, 18.96], [2.76, 1.805, 17.462], [6.156, 10.091, 16.704], [8.384, 5.35, 12.917], [9.112, 1.652, 12.469], [8.948, 6.345, 20.037], [8.976, 2.518, 15.0], [5.0, 2.012, 18.529], [7.59, 5.461, 17.247], [0.226, 8.986, 15.595]]}, "structure_after_r2SCAN": {"cell_angstrom": [10.5, 10.5, 31.0], "elements": "O Si O Si O O Si Si O Si O Si O O O O Si O O O O Si Si O O O Si O O O O O Si O O O O Si O O O O Si O O Si Si Si O O O Si O O Si O O O O O O Si Si O O O O O Si Si Si Si O Hf O O Hf O O O Hf Hf O O O Hf O Hf O Hf O O Hf O O O O Hf O O O O O Hf Hf O O Hf Hf O O Hf Hf O Hf O O Hf O O O O O O O O Hf O Hf O Hf O O O O O O Hf O O O Hf Hf Hf Pm Pm Pm Pm Pm O Pm O O O O Pm O Pm O O O O Pm O O O O O O O Pm O Pm Pm", "tags": "001110000111110001010111100110010101011101101011111100110110000000000011112222222112121111212222121111112121222222222121111222211122121211112111111111111111111111111111111111", "positions_angstrom": [[10.264, 2.8, 5.476], [2.263, 7.018, 7.021], [5.389, 5.202, 12.349], [3.69, 5.73, 16.772], [3.68, 5.676, 10.517], [3.798, 2.827, 8.266], [10.419, 5.594, 7.516], [8.931, 3.667, 5.985], [3.517, 6.931, 6.018], [5.738, 0.79, 14.958], [6.598, 4.092, 14.516], [3.803, 2.498, 9.794], [7.165, 3.421, 12.012], [9.497, 8.026, 13.263], [2.628, 7.058, 8.601], [5.298, 7.05, 7.841], [6.586, 6.3, 8.434], [4.542, 6.006, 15.426], [7.691, 7.498, 8.499], [8.825, 6.747, 10.778], [1.378, 5.684, 6.837], [6.938, 9.302, 16.393], [4.488, 8.898, 11.672], [8.871, 3.117, 10.049], [9.896, 1.036, 9.82], [4.754, 1.205, 6.324], [3.985, 2.627, 6.661], [6.963, 1.293, 10.271], [7.843, 9.56, 15.08], [5.816, 10.239, 8.295], [1.142, 0.468, 6.106], [3.446, 8.259, 10.635], [9.658, 3.0, 8.546], [4.403, 1.006, 10.084], [2.437, 2.69, 6.113], [5.175, 0.37, 19.468], [10.167, 6.987, 8.293], [6.796, 4.663, 13.047], [4.969, 3.417, 10.507], [-0.432, 1.127, 15.498], [7.506, 3.908, 5.199], [1.046, 10.184, 11.189], [5.826, 0.251, 9.822], [3.308, 9.922, 7.416], [1.888, 1.219, 13.12], [5.055, 7.336, 6.254], [0.107, 10.145, 9.81], [9.084, 7.492, 9.396], [6.26, 5.707, 9.902], [2.526, 2.633, 10.675], [9.465, 9.007, 9.844], [5.101, 5.011, 10.756], [1.452, 8.335, 6.512], [1.031, 9.946, 8.513], [2.655, 6.912, 10.201], [5.823, 9.471, 10.849], [5.306, 8.948, 6.03], [1.424, 6.617, 11.153], [6.61, 1.684, 15.982], [5.923, 6.235, 5.389], [10.247, 4.506, 8.698], [1.723, 9.815, 7.091], [6.281, 4.722, 5.96], [6.855, 5.044, 7.449], [4.933, 3.802, 6.032], [8.547, 2.899, 7.368], [9.44, 5.187, 6.295], [0.447, 2.175, 7.961], [0.943, 2.064, 6.392], [4.836, 10.209, 6.989], [1.974, 10.163, 12.59], [7.965, 2.246, 11.137], [6.198, 1.036, 13.439], [1.206, 0.833, 20.732], [-0.304, 6.128, 24.764], [-0.309, 8.569, 24.826], [8.445, 2.182, 24.403], [1.442, 6.177, 22.806], [3.191, 6.126, 24.763], [1.443, 0.929, 22.822], [1.442, 7.423, 24.395], [6.324, 1.717, 18.163], [8.484, 8.588, 19.987], [8.442, 8.902, 23.013], [1.509, -0.014, 18.92], [4.945, 2.181, 24.403], [3.033, 4.988, 21.225], [4.533, 1.553, 20.837], [-0.171, 3.522, 13.19], [1.466, 6.031, 20.534], [4.939, 6.181, 22.805], [3.615, 10.166, 12.242], [-0.305, 4.764, 23.288], [1.443, 3.647, 23.006], [6.694, 8.57, 24.828], [-0.307, 3.326, 24.822], [7.02, 4.948, 21.11], [8.442, 7.425, 24.396], [0.428, 7.27, 18.956], [-0.728, 9.733, 17.652], [9.969, 7.362, 16.405], [6.638, -0.397, 21.295], [1.791, 4.833, 18.963], [1.928, 8.461, 18.213], [3.193, 10.016, 23.304], [-0.327, 5.193, 21.057], [8.446, 6.177, 22.809], [3.517, 0.255, 16.692], [6.694, 10.017, 23.306], [4.944, 3.652, 23.008], [6.694, 0.884, 24.781], [1.443, 2.179, 24.404], [-0.307, 10.016, 23.304], [8.447, 3.647, 23.004], [6.696, 4.764, 23.285], [-0.304, 0.882, 24.78], [3.191, 8.568, 24.824], [8.453, 0.093, 20.691], [3.194, 0.882, 24.779], [7.06, -0.251, 17.687], [2.718, 2.216, 20.163], [4.126, 1.205, 14.945], [7.825, 1.524, 19.509], [4.944, 8.906, 23.016], [6.696, 3.326, 24.818], [4.944, 0.933, 22.822], [4.942, 7.424, 24.395], [1.632, 8.994, 13.576], [8.997, 7.951, 18.1], [-0.162, 9.918, 21.251], [3.193, 4.763, 23.287], [1.442, 8.902, 23.013], [5.974, 7.45, 20.304], [8.444, 0.928, 22.823], [2.909, 7.671, 19.958], [6.691, 6.129, 24.759], [3.309, 10.208, 21.174], [2.437, 3.042, 18.251], [7.244, 3.532, 17.938], [-0.409, 1.867, 20.583], [3.192, 3.325, 24.82], [0.328, 0.874, 17.336], [4.597, 8.975, 20.017], [7.869, 6.778, 20.757], [8.819, 3.611, 19.718], [3.372, 6.115, 13.562], [4.183, 1.985, 12.663], [1.597, 3.196, 14.697], [0.455, 5.454, 16.785], [1.74, 9.717, 16.508], [0.462, 2.189, 11.52], [2.565, 6.89, 17.044], [9.151, 4.343, 15.882], [5.071, 7.899, 12.749], [5.428, 2.973, 19.886], [7.584, 8.05, 12.366], [2.745, 4.345, 16.605], [4.956, 5.266, 20.171], [1.327, 5.56, 14.47], [3.265, 3.828, 13.408], [4.8, 5.451, 17.904], [7.194, 7.758, 16.922], [-0.213, 5.978, 12.706], [3.891, 9.196, 18.091], [0.366, 2.766, 18.129], [2.048, 1.739, 16.61], [5.417, 9.817, 15.749], [7.828, 5.885, 13.099], [8.821, 1.463, 12.266], [8.366, 6.081, 18.927], [8.493, 2.453, 14.545], [4.228, 1.858, 17.68], [7.028, 5.222, 16.526], [-0.307, 9.135, 15.046]]}, "notes_on_the_results": {"known_limit": "Where our DFT code holds a lanthanide's 4f shell in the core, it uses pslibrary's PAW files with an added f projector. That projector was set by agreement with VASP, so a repeat in VASP isn't wholly independent. "}, "run_times": ["melt and quench of 2 cells with the learned potential PET-MAD, 64 runs (174 atoms): 4,081 to 6,000 s each on 4 vCPUs (AMD EPYC).", "r²SCAN relaxation in our DFT code, 128 runs (174 atoms): 169 to 997 s each on 16 vCPUs (AMD EPYC, Intel Xeon).", "HSE06 single point in our DFT code, 4 runs (174 atoms): 548 to 1,548 s each on 16 vCPUs (AMD EPYC, Intel Xeon)."]}